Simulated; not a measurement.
{"material": "YSb on InGaP₂(110)", "family": "semiconductors under one contact", "design": {"semiconductor": "InGaP2", "face": "(110)", "contact": "YSb"}, "name": "YSb on InGaP₂(110)", "semiconductor": "InGaP2", "semiconductor_face": "(110)", "contact": "YSb", "contact_structure": "rock salt", "contact_space_group": "Fm-3m", "spin": "none, so any magnetic order is left out", "terminating_element": null, "segregated_element": null, "method": "Periodic cells of alternating semiconductor and contact, each with two interfaces and its own orientation of the contact, which takes the strain. The learned potential PET-MAD chose each cell's endings and arrangement. Our DFT code then relaxed all but the semiconductor's middle in r²SCAN (PAW, 480 eV). A barrier joins r²SCAN's Fermi level to the bulk's HSE06 band edges through the electrostatic potential in that middle, with spin–orbit coupling in the valence edge. It and the interface energy are means of the cell's two interfaces. The interface energy is against the bulk semiconductor and the strained contact, whose strain energy is the learned potential's, at the chemical potentials given, which are in the middle of any range that is left free, and against the pure element for any added atoms. That with no reservoir has each cell at the potentials that favour it least, of those that the two crystals allow with the difference between the two mixed elements held as given. A relaxation has settled once its forces are under 0.12 eV/Å and the next step promises under 0.03 eV, or once they are under 0.35 eV/Å and two steps have gained under 0.03 eV.", "check_against_measurements": {"summary": "The calculated electron barriers were compared with 84 published values, for cleanly laid metals and a few silicides on 16 semiconductors, and their difference between two semiconductors under one contact was 0.42 eV off (root mean square), or 0.38 eV without two partly finished cases. Diamond, SiC, GaN and ZnO were then set aside, as their barriers had been 0.6 to 1.2 eV off in separate checks of changing the contact, and on the other eleven it was 0.30 eV off, against 0.58 eV for predicting none, with barriers that were 0.16 eV too low on average, and nearly 0.4 eV on ZnS, ZnTe and CdTe. The difference between two contacts on one III–V crystal was worse than predicting none, and so was that between two nitrides or other such compounds on Si or Ge. On Ge, counting a later comparison, six of the seven contacts that were calculated under 0.35 eV measure 0.49 to 0.60. The ordered alloys, InAs, GaSb, AlSb, AlP, BP, BAs, BeTe, CdSe, the polar faces of CdS, compound contacts on any of these but Si and Ge, hole barriers, interface energies and the effect of changing the face are unchecked.", "properties": {"electron barrier": {"bar": "missed, with an error in a change of 0.42 eV, against a bar of 0.40 and 1.50 for predicting no change, once two partly finished cases are counted", "least_change_taken_as_resolved": "0.45 eV"}}, "failed": {"a barrier's change between two contacts on one III–V crystal": "an error in a change of 0.22 eV, against a bar of 0.40 and 0.17 for predicting no change", "a barrier's change between two nitrides or other such compounds on Si or Ge": "an error in a change of 0.36 eV, against a bar of 0.40 and 0.26 for predicting no change"}}, "notes": ["every interface is clean and at 0 K; the search lets the outer 3 to 4 Å of each crystal mix, which for a reactive metal can take up most or all of the contact, as that may be only 11 Å thick", "the search is short and can miss the lowest arrangement, and the barriers have no image lowering or band bending", "the k-mesh is shifted to leave out the zone's centre, so states at a band's very edge aren't sampled; a negative barrier means that the Fermi level lies in the band, and its size is rough", "VASP supplied the band edges' small steps from the k-mesh to the true extrema, and the spin–orbit shift", "the two mixed elements' chemical potentials differ as the energies of formation of InP and GaP do, or as nearly as the contact allows", "InGaP₂ is an ordered crystal, which stands for the alloy with equal parts"], "caution": "Some of these results are doubtful; see the notes after them.", "electron_barrier_eV": 0.94, "hole_barrier_eV": 0.79, "hse06_band_gap_eV": 1.73, "interface_energy_J_per_m2": 0.3, "interface_energy_with_no_reservoir_J_per_m2": 1.11, "values_are": "means over the cells", "cells_without_a_result": 0, "barrier_standard_error_eV": 0.23, "barrier_standard_error_is": "from the difference between a cell's two interfaces", "chemical_potentials_against_the_elements_eV": {"In": -0.35, "Ga": -0.64, "P": -0.35, "Y": -1.42, "Sb": -1.42}, "cells": [{"contact_face": "(111)", "contact_strains_percent": [5.3, 4.1], "area_angstrom2": 91.5, "formula": "Ga24In22P51Sb20Y26", "electron_barrier_eV": 0.89, "hole_barrier_eV": 0.84, "interface_energy_J_per_m2": 0.22, "rough_electron_barriers_at_the_semiconductors_upper_and_lower_faces_from_the_field_in_its_middle_eV": [0.49, 1.29], "k_mesh": [4, 2, 1], "largest_force_eV_per_angstrom": 0.034, "relaxation_settled": true, "thickest_mixed_layer_angstrom": 1.2, "contact_atoms": 46, "contact_atoms_over_3.6_angstrom_from_the_semiconductors": 31, "structure_from_the_learned_potential": {"lattice_angstrom": [[-8.004, 0.0, 0.0], [-4.002, -11.427, 0.0], [1.746, 3.911, 39.729]], "species": ["Sb", "Sb", "Sb", "Sb", "Sb", "Y", "Y", "Y", "Y", "Y", "P", "P", "In", "P", "P", "P", "P", "P", "P", "Ga", "Ga", "Ga", "Ga", "In", "In", "In", "In", "P", "P", "P", "P", "Ga", "P", "Ga", "P", "Ga", "P", "Ga", "P", "P", "In", "P", "In", "P", "In", "P", "In", "Ga", "P", "Ga", "P", "Ga", "P", "Ga", "P", "P", "In", "P", "In", "P", "In", "P", "In", "Ga", "P", "Ga", "P", "Ga", "P", "Ga", "P", "P", "In", "P", "In", "P", "In", "P", "In", "Ga", "P", "Ga", "P", "Ga", "P", "Ga", "P", "P", "P", "P", "In", "In", "In", "In", "P", "Ga", "Ga", "Ga", "Ga", "P", "P", "P", "P", "Y", "In", "P", "P", "P", "Y", "Y", "Y", "Y", "Y", "Sb", "Sb", "Sb", "Sb", "Sb", "Y", "Y", "Y", "Y", "Y", "Sb", "Sb", "Sb", "Sb", "Sb", "Y", "Y", "Y", "Y", "Y", "Sb", "Sb", "Sb", "Sb", "Sb", "Y", "Y", "Y", "Y", "Y"], "cartesian_positions_angstrom": [[-4.917, -7.343, -15.026], [-8.838, -9.439, -14.829], [-8.805, -4.809, -14.769], [-0.905, -0.219, -14.669], [-4.929, -2.924, -14.598], [-10.063, -7.095, -13.297], [-2.04, -2.66, -12.831], [-6.183, -5.604, -12.881], [-10.284, -11.015, -12.62], [-6.276, -9.251, -12.667], [-3.872, -0.82, -11.914], [-4.283, -7.36, -11.84], [-5.66, -2.587, -11.742], [-7.938, -7.349, -11.724], [-7.933, -1.482, -11.602], [-2.046, -4.385, -10.351], [-10.027, -10.058, -10.054], [-5.926, -4.511, -10.091], [-5.938, -10.097, -10.03], [-3.906, -5.891, -10.023], [-8.113, -5.759, -10.014], [-3.97, 0.124, -9.774], [-7.984, -0.002, -9.739], [-2.032, -2.984, -8.16], [-5.982, -8.557, -8.058], [-9.995, -8.551, -8.033], [-6.002, -2.883, -8.028], [-7.987, -6.992, -7.982], [-3.988, -1.362, -7.946], [-3.987, -7.017, -7.946], [-8.041, -1.411, -7.885], [-8.004, -5.714, -6.003], [-10.005, -10.119, -6.003], [-4.002, -5.714, -6.003], [-6.003, -10.119, -6.003], [-4.002, 0.0, -6.003], [-6.003, -4.406, -6.003], [0.0, 0.0, -6.003], [-2.001, -4.406, -6.003], [-8.004, -7.021, -4.002], [-10.005, -8.57, -4.002], [-4.002, -7.021, -4.002], [-6.003, -8.57, -4.002], [-4.002, -1.308, -4.002], [-6.003, -2.857, -4.002], [-8.004, -1.308, -4.002], [-2.001, -2.857, -4.002], [-8.004, -5.714, -2.001], [-10.005, -10.119, -2.001], [-4.002, -5.714, -2.001], [-6.003, -10.119, -2.001], [-4.002, 0.0, -2.001], [-6.003, -4.406, -2.001], [0.0, 0.0, -2.001], [-2.001, -4.406, -2.001], [-8.004, -7.021, 0.0], [-10.005, -8.57, 0.0], [-4.002, -7.021, 0.0], [-6.003, -8.57, 0.0], [-4.002, -1.308, 0.0], [-6.003, -2.857, 0.0], [-8.004, -1.308, 0.0], [-2.001, -2.857, 0.0], [-8.004, -5.714, 2.001], [-10.005, -10.119, 2.001], [-4.002, -5.714, 2.001], [-6.003, -10.119, 2.001], [-4.002, 0.0, 2.001], [-6.003, -4.406, 2.001], [0.0, 0.0, 2.001], [-2.001, -4.406, 2.001], [-8.004, -7.021, 4.002], [-10.005, -8.57, 4.002], [-4.002, -7.021, 4.002], [-6.003, -8.57, 4.002], [-4.002, -1.308, 4.002], [-6.003, -2.857, 4.002], [-8.004, -1.308, 4.002], [-2.001, -2.857, 4.002], [-8.004, -5.714, 6.003], [-10.005, -10.119, 6.003], [-4.002, -5.714, 6.003], [-6.003, -10.119, 6.003], [-4.002, 0.0, 6.003], [-6.003, -4.406, 6.003], [0.0, 0.0, 6.003], [-2.001, -4.406, 6.003], [-7.953, -7.15, 7.874], [-8.094, -1.247, 7.941], [-4.011, -1.294, 7.971], [-6.099, -2.774, 7.98], [-2.017, -2.842, 7.984], [-9.956, -8.667, 8.037], [-5.956, -8.704, 8.141], [-4.0, -7.004, 8.172], [-8.142, -5.907, 9.828], [-3.965, -0.017, 9.968], [-4.214, -5.255, 9.932], [-8.129, -0.246, 10.092], [-6.368, -4.219, 10.054], [-1.982, -4.354, 10.033], [-10.106, -10.35, 10.092], [-5.91, -9.978, 10.479], [-3.381, -8.129, 10.938], [-8.258, -2.789, 11.434], [-8.705, -7.487, 11.539], [-4.2, -1.334, 11.848], [-4.412, -6.007, 12.139], [-1.842, -0.68, 12.934], [-6.397, -7.794, 12.92], [-5.524, -3.503, 12.927], [-9.448, -10.502, 12.924], [-9.776, -5.375, 12.943], [-3.122, -8.087, 14.44], [-7.089, -1.052, 14.606], [-7.181, -5.516, 14.767], [-3.034, -3.217, 14.753], [-7.105, -10.101, 14.822], [-8.597, -7.844, 16.393], [-4.408, -5.677, 16.313], [-8.433, -3.227, 16.409], [-4.486, -1.056, 16.447], [-4.335, -10.176, 16.373], [-9.83, -5.591, 18.117], [-5.772, -3.343, 18.095], [-1.791, -0.996, 18.129], [-9.771, -10.156, 18.158], [-5.792, -7.893, 18.062], [-7.074, -10.148, 19.852], [-3.172, -7.882, 19.857], [-7.101, -5.633, 19.807], [-3.149, -3.318, 19.846], [-7.127, -1.011, 19.84], [-8.417, -7.903, 21.557], [-4.504, -5.636, 21.542], [-8.467, -3.326, 21.48], [-4.473, -0.954, 21.535], [-4.459, -10.158, 21.617], [-1.804, -1.085, 23.274], [-9.781, -10.038, 23.368], [-5.781, -7.932, 23.426], [-9.78, -5.67, 23.252], [-5.811, -3.252, 23.153]]}, "structure_relaxed_in_r2scan": {"lattice_angstrom": [[-8.004, 0.0, 0.0], [-4.002, -11.427, 0.0], [1.693, 3.891, 39.716]], "species": ["Sb", "Sb", "Sb", "Sb", "Sb", "Y", "Y", "Y", "Y", "Y", "P", "P", "In", "P", "P", "P", "P", "P", "P", "Ga", "Ga", "Ga", "Ga", "In", "In", "In", "In", "P", "P", "P", "P", "Ga", "P", "Ga", "P", "Ga", "P", "Ga", "P", "P", "In", "P", "In", "P", "In", "P", "In", "Ga", "P", "Ga", "P", "Ga", "P", "Ga", "P", "P", "In", "P", "In", "P", "In", "P", "In", "Ga", "P", "Ga", "P", "Ga", "P", "Ga", "P", "P", "In", "P", "In", "P", "In", "P", "In", "Ga", "P", "Ga", "P", "Ga", "P", "Ga", "P", "P", "P", "P", "In", "In", "In", "In", "P", "Ga", "Ga", "Ga", "Ga", "P", "P", "P", "P", "Y", "In", "P", "P", "P", "Y", "Y", "Y", "Y", "Y", "Sb", "Sb", "Sb", "Sb", "Sb", "Y", "Y", "Y", "Y", "Y", "Sb", "Sb", "Sb", "Sb", "Sb", "Y", "Y", "Y", "Y", "Y", "Sb", "Sb", "Sb", "Sb", "Sb", "Y", "Y", "Y", "Y", "Y"], "cartesian_positions_angstrom": [[-4.845, -7.323, -14.966], [-8.799, -9.441, -14.814], [-8.751, -4.824, -14.738], [-0.85, -0.238, -14.651], [-4.89, -2.943, -14.591], [-10.045, -7.1, -13.311], [-2.068, -2.672, -12.799], [-6.217, -5.621, -12.821], [-10.272, -10.964, -12.58], [-6.286, -9.302, -12.684], [-3.874, -0.808, -11.89], [-4.286, -7.426, -11.868], [-5.679, -2.568, -11.79], [-7.954, -7.388, -11.704], [-7.949, -1.449, -11.628], [-2.059, -4.4, -10.354], [-10.036, -10.059, -10.009], [-5.946, -4.488, -10.113], [-5.942, -10.09, -10.013], [-3.935, -5.887, -10.057], [-8.116, -5.771, -10.024], [-3.974, 0.136, -9.761], [-7.99, 0.002, -9.742], [-2.038, -2.996, -8.162], [-5.984, -8.552, -8.049], [-10.005, -8.538, -8.02], [-6.0, -2.876, -8.025], [-7.992, -6.99, -7.983], [-3.984, -1.367, -7.946], [-3.997, -7.005, -7.962], [-8.05, -1.422, -7.895], [-8.004, -5.714, -6.003], [-10.005, -10.119, -6.003], [-4.002, -5.714, -6.003], [-6.003, -10.119, -6.003], [-4.002, 0.0, -6.003], [-6.003, -4.406, -6.003], [0.0, 0.0, -6.003], [-2.001, -4.406, -6.003], [-8.004, -7.021, -4.002], [-10.005, -8.57, -4.002], [-4.002, -7.021, -4.002], [-6.003, -8.57, -4.002], [-4.002, -1.308, -4.002], [-6.003, -2.857, -4.002], [-8.004, -1.308, -4.002], [-2.001, -2.857, -4.002], [-8.004, -5.714, -2.001], [-10.005, -10.119, -2.001], [-4.002, -5.714, -2.001], [-6.003, -10.119, -2.001], [-4.002, 0.0, -2.001], [-6.003, -4.406, -2.001], [0.0, 0.0, -2.001], [-2.001, -4.406, -2.001], [-8.004, -7.021, 0.0], [-10.005, -8.57, 0.0], [-4.002, -7.021, 0.0], [-6.003, -8.57, 0.0], [-4.002, -1.308, 0.0], [-6.003, -2.857, 0.0], [-8.004, -1.308, 0.0], [-2.001, -2.857, 0.0], [-8.004, -5.714, 2.001], [-10.005, -10.119, 2.001], [-4.002, -5.714, 2.001], [-6.003, -10.119, 2.001], [-4.002, 0.0, 2.001], [-6.003, -4.406, 2.001], [0.0, 0.0, 2.001], [-2.001, -4.406, 2.001], [-8.004, -7.021, 4.002], [-10.005, -8.57, 4.002], [-4.002, -7.021, 4.002], [-6.003, -8.57, 4.002], [-4.002, -1.308, 4.002], [-6.003, -2.857, 4.002], [-8.004, -1.308, 4.002], [-2.001, -2.857, 4.002], [-8.004, -5.714, 6.003], [-10.005, -10.119, 6.003], [-4.002, -5.714, 6.003], [-6.003, -10.119, 6.003], [-4.002, 0.0, 6.003], [-6.003, -4.406, 6.003], [0.0, 0.0, 6.003], [-2.001, -4.406, 6.003], [-7.96, -7.128, 7.881], [-8.085, -1.249, 7.943], [-4.008, -1.276, 7.995], [-6.087, -2.767, 7.973], [-2.018, -2.833, 7.969], [-9.959, -8.659, 8.039], [-5.952, -8.678, 8.136], [-3.996, -6.984, 8.155], [-8.151, -5.872, 9.828], [-3.926, -0.004, 10.013], [-4.209, -5.273, 9.947], [-8.151, -0.226, 10.105], [-6.357, -4.209, 10.047], [-1.99, -4.324, 10.022], [-10.095, -10.344, 10.089], [-5.906, -9.948, 10.41], [-3.341, -8.1, 10.947], [-8.251, -2.758, 11.391], [-8.67, -7.467, 11.528], [-4.15, -1.367, 11.858], [-4.383, -6.007, 12.16], [-1.869, -0.968, 13.219], [-6.373, -7.834, 12.903], [-5.558, -3.489, 12.936], [-9.466, -10.551, 12.929], [-9.745, -5.389, 12.973], [-3.089, -8.126, 14.442], [-7.058, -1.098, 14.671], [-7.159, -5.571, 14.777], [-3.073, -3.311, 14.85], [-7.097, -10.156, 14.812], [-8.536, -7.893, 16.427], [-4.436, -5.703, 16.384], [-8.419, -3.314, 16.485], [-4.469, -1.076, 16.531], [-4.364, -10.2, 16.402], [-9.814, -5.641, 18.139], [-5.771, -3.373, 18.145], [-1.773, -1.032, 18.157], [-9.778, -10.181, 18.172], [-5.782, -7.929, 18.104], [-7.094, -10.181, 19.878], [-3.141, -7.91, 19.889], [-7.107, -5.661, 19.862], [-3.133, -3.345, 19.895], [-7.123, -1.033, 19.882], [-8.422, -7.932, 21.577], [-4.49, -5.655, 21.585], [-8.465, -3.35, 21.52], [-4.462, -1.003, 21.567], [-4.463, -10.175, 21.621], [-1.779, -1.072, 23.279], [-9.792, -10.088, 23.37], [-5.796, -7.945, 23.436], [-9.778, -5.697, 23.27], [-5.82, -3.289, 23.196]]}}, {"contact_face": "(110)", "contact_strains_percent": [6.3, 5.3], "area_angstrom2": 91.5, "formula": "Ga24In25P52Sb15Y20", "electron_barrier_eV": 0.99, "hole_barrier_eV": 0.75, "interface_energy_J_per_m2": 0.38, "rough_electron_barriers_at_the_semiconductors_upper_and_lower_faces_from_the_field_in_its_middle_eV": [1.24, 0.74], "k_mesh": [4, 2, 1], "largest_force_eV_per_angstrom": 0.06, "relaxation_settled": true, "thickest_mixed_layer_angstrom": 0.1, "contact_atoms": 35, "contact_atoms_over_3.6_angstrom_from_the_semiconductors": 20, "structure_from_the_learned_potential": {"lattice_angstrom": [[8.004, 0.0, 0.0], [0.0, 11.427, 0.0], [2.768, 1.712, 37.662]], "species": ["Sb", "Y", "Y", "Sb", "Y", "Sb", "Y", "P", "Y", "In", "Y", "P", "P", "In", "P", "P", "P", "Ga", "P", "Ga", "P", "Ga", "Ga", "In", "In", "In", "In", "P", "P", "P", "P", "Ga", "P", "Ga", "P", "Ga", "P", "Ga", "P", "P", "In", "P", "In", "P", "In", "P", "In", "Ga", "P", "Ga", "P", "Ga", "P", "Ga", "P", "P", "In", "P", "In", "P", "In", "P", "In", "Ga", "P", "Ga", "P", "Ga", "P", "Ga", "P", "P", "In", "P", "In", "P", "In", "P", "In", "Ga", "P", "Ga", "P", "Ga", "P", "Ga", "P", "P", "P", "P", "P", "In", "In", "In", "In", "Ga", "Ga", "P", "Ga", "P", "Ga", "P", "P", "P", "P", "In", "In", "P", "In", "P", "Y", "Y", "Y", "Sb", "Y", "Sb", "Sb", "Y", "Y", "Y", "Y", "Sb", "Sb", "Sb", "Y", "Y", "Y", "Sb", "Sb", "Sb", "Y", "Y", "Y", "Sb", "Sb", "Sb"], "cartesian_positions_angstrom": [[0.106, 10.295, -14.641], [5.078, 8.721, -14.48], [0.54, 4.394, -14.549], [5.58, 2.541, -14.47], [2.806, 0.681, -14.568], [2.793, 6.64, -14.396], [5.522, 5.682, -12.949], [3.653, 10.472, -12.453], [1.405, 8.735, -12.346], [1.828, 2.568, -12.22], [6.33, 11.112, -12.33], [6.578, 8.18, -12.122], [7.874, 4.472, -11.887], [5.85, 2.892, -11.615], [3.728, 4.255, -11.63], [6.03, 7.092, -10.216], [1.96, 7.179, -10.099], [3.858, 11.391, -10.096], [1.929, 1.314, -9.986], [0.261, 11.029, -10.126], [6.06, 1.055, -9.931], [0.063, 5.789, -9.935], [3.852, 5.79, -9.912], [5.988, 8.585, -8.043], [1.988, 8.559, -7.991], [2.029, 2.872, -8.011], [6.026, 2.85, -7.995], [3.976, 10.12, -8.051], [0.01, 4.417, -8.002], [4.037, 4.442, -7.971], [8.008, 10.094, -7.945], [8.004, 0.0, -6.003], [6.003, 7.021, -6.003], [8.004, 5.714, -6.003], [6.003, 1.308, -6.003], [4.002, 0.0, -6.003], [2.001, 7.021, -6.003], [4.002, 5.714, -6.003], [2.001, 1.308, -6.003], [8.004, 10.119, -4.002], [6.003, 8.57, -4.002], [8.004, 4.406, -4.002], [6.003, 2.857, -4.002], [4.002, 10.119, -4.002], [2.001, 8.57, -4.002], [4.002, 4.406, -4.002], [2.001, 2.857, -4.002], [8.004, 0.0, -2.001], [6.003, 7.021, -2.001], [8.004, 5.714, -2.001], [6.003, 1.308, -2.001], [4.002, 0.0, -2.001], [2.001, 7.021, -2.001], [4.002, 5.714, -2.001], [2.001, 1.308, -2.001], [8.004, 10.119, 0.0], [6.003, 8.57, 0.0], [8.004, 4.406, 0.0], [6.003, 2.857, 0.0], [4.002, 10.119, 0.0], [2.001, 8.57, 0.0], [4.002, 4.406, 0.0], [2.001, 2.857, 0.0], [8.004, 0.0, 2.001], [6.003, 7.021, 2.001], [8.004, 5.714, 2.001], [6.003, 1.308, 2.001], [4.002, 0.0, 2.001], [2.001, 7.021, 2.001], [4.002, 5.714, 2.001], [2.001, 1.308, 2.001], [8.004, 10.119, 4.002], [6.003, 8.57, 4.002], [8.004, 4.406, 4.002], [6.003, 2.857, 4.002], [4.002, 10.119, 4.002], [2.001, 8.57, 4.002], [4.002, 4.406, 4.002], [2.001, 2.857, 4.002], [8.004, 0.0, 6.003], [6.003, 7.021, 6.003], [8.004, 5.714, 6.003], [6.003, 1.308, 6.003], [4.002, 0.0, 6.003], [2.001, 7.021, 6.003], [4.002, 5.714, 6.003], [2.001, 1.308, 6.003], [7.989, 4.373, 7.875], [3.982, 10.05, 7.914], [0.025, 10.086, 8.0], [3.997, 4.454, 8.088], [5.966, 2.861, 8.027], [6.008, 8.554, 8.049], [2.007, 8.509, 8.051], [2.014, 2.847, 8.064], [0.03, 5.67, 9.807], [3.878, 11.341, 9.873], [5.935, 1.162, 9.872], [0.07, 11.473, 9.941], [2.027, 1.384, 10.102], [3.958, 5.696, 10.185], [1.966, 7.018, 10.117], [6.02, 7.044, 10.21], [7.948, 4.03, 11.432], [3.768, 10.228, 11.889], [5.922, 9.089, 11.993], [6.068, 2.291, 12.098], [0.089, 10.336, 12.037], [1.974, 8.437, 12.303], [3.981, 4.6, 12.514], [1.931, 2.725, 12.61], [6.466, 5.767, 12.771], [2.866, 6.257, 14.676], [5.6, 8.055, 14.752], [0.376, 10.058, 14.718], [2.875, 0.638, 14.763], [0.234, 4.342, 14.885], [5.38, 2.502, 15.024], [7.007, 6.278, 16.878], [1.515, 2.485, 16.894], [4.256, 10.113, 16.738], [1.628, 8.189, 16.864], [4.158, 4.517, 16.905], [6.919, 0.504, 16.776], [2.862, 6.358, 19.039], [5.538, 2.48, 18.871], [0.255, 10.036, 18.971], [5.585, 8.197, 18.939], [0.239, 4.421, 19.059], [2.892, 0.522, 18.929], [6.918, 6.333, 21.096], [1.638, 2.482, 21.015], [4.221, 10.082, 21.006], [1.525, 8.179, 21.458], [4.334, 4.34, 20.959], [6.85, 0.638, 20.899]]}, "structure_relaxed_in_r2scan": {"lattice_angstrom": [[8.004, 0.0, 0.0], [0.0, 11.427, 0.0], [2.779, 1.709, 37.691]], "species": ["Sb", "Y", "Y", "Sb", "Y", "Sb", "Y", "P", "Y", "In", "Y", "P", "P", "In", "P", "P", "P", "Ga", "P", "Ga", "P", "Ga", "Ga", "In", "In", "In", "In", "P", "P", "P", "P", "Ga", "P", "Ga", "P", "Ga", "P", "Ga", "P", "P", "In", "P", "In", "P", "In", "P", "In", "Ga", "P", "Ga", "P", "Ga", "P", "Ga", "P", "P", "In", "P", "In", "P", "In", "P", "In", "Ga", "P", "Ga", "P", "Ga", "P", "Ga", "P", "P", "In", "P", "In", "P", "In", "P", "In", "Ga", "P", "Ga", "P", "Ga", "P", "Ga", "P", "P", "P", "P", "P", "In", "In", "In", "In", "Ga", "Ga", "P", "Ga", "P", "Ga", "P", "P", "P", "P", "In", "In", "P", "In", "P", "Y", "Y", "Y", "Sb", "Y", "Sb", "Sb", "Y", "Y", "Y", "Y", "Sb", "Sb", "Sb", "Y", "Y", "Y", "Sb", "Sb", "Sb", "Y", "Y", "Y", "Sb", "Sb", "Sb"], "cartesian_positions_angstrom": [[0.106, 10.306, -14.628], [5.112, 8.699, -14.489], [0.54, 4.402, -14.564], [5.596, 2.522, -14.463], [2.814, 0.684, -14.582], [2.816, 6.634, -14.393], [5.555, 5.664, -12.969], [3.672, 10.467, -12.461], [1.411, 8.731, -12.37], [1.829, 2.566, -12.219], [6.336, 11.127, -12.336], [6.578, 8.165, -12.102], [7.878, 4.417, -11.869], [5.826, 2.882, -11.61], [3.727, 4.276, -11.65], [6.015, 7.109, -10.201], [1.944, 7.176, -10.108], [3.865, 11.389, -10.109], [1.94, 1.313, -9.993], [0.27, 11.037, -10.106], [6.059, 1.046, -9.93], [0.037, 5.784, -9.945], [3.851, 5.792, -9.927], [5.982, 8.585, -8.038], [1.979, 8.555, -7.994], [2.029, 2.869, -8.015], [6.017, 2.849, -7.996], [3.967, 10.118, -8.056], [0.006, 4.41, -8.004], [4.03, 4.446, -7.979], [8.0, 10.094, -7.944], [8.004, 0.0, -6.003], [6.003, 7.021, -6.003], [8.004, 5.714, -6.003], [6.003, 1.308, -6.003], [4.002, 0.0, -6.003], [2.001, 7.021, -6.003], [4.002, 5.714, -6.003], [2.001, 1.308, -6.003], [8.004, 10.119, -4.002], [6.003, 8.57, -4.002], [8.004, 4.406, -4.002], [6.003, 2.857, -4.002], [4.002, 10.119, -4.002], [2.001, 8.57, -4.002], [4.002, 4.406, -4.002], [2.001, 2.857, -4.002], [8.004, 0.0, -2.001], [6.003, 7.021, -2.001], [8.004, 5.714, -2.001], [6.003, 1.308, -2.001], [4.002, 0.0, -2.001], [2.001, 7.021, -2.001], [4.002, 5.714, -2.001], [2.001, 1.308, -2.001], [8.004, 10.119, 0.0], [6.003, 8.57, 0.0], [8.004, 4.406, 0.0], [6.003, 2.857, 0.0], [4.002, 10.119, 0.0], [2.001, 8.57, 0.0], [4.002, 4.406, 0.0], [2.001, 2.857, 0.0], [8.004, 0.0, 2.001], [6.003, 7.021, 2.001], [8.004, 5.714, 2.001], [6.003, 1.308, 2.001], [4.002, 0.0, 2.001], [2.001, 7.021, 2.001], [4.002, 5.714, 2.001], [2.001, 1.308, 2.001], [8.004, 10.119, 4.002], [6.003, 8.57, 4.002], [8.004, 4.406, 4.002], [6.003, 2.857, 4.002], [4.002, 10.119, 4.002], [2.001, 8.57, 4.002], [4.002, 4.406, 4.002], [2.001, 2.857, 4.002], [8.004, 0.0, 6.003], [6.003, 7.021, 6.003], [8.004, 5.714, 6.003], [6.003, 1.308, 6.003], [4.002, 0.0, 6.003], [2.001, 7.021, 6.003], [4.002, 5.714, 6.003], [2.001, 1.308, 6.003], [7.98, 4.375, 7.89], [3.979, 10.059, 7.922], [0.022, 10.09, 7.995], [3.998, 4.457, 8.084], [5.959, 2.858, 8.027], [6.005, 8.562, 8.044], [2.004, 8.516, 8.048], [2.012, 2.864, 8.049], [0.06, 5.664, 9.834], [3.87, 11.347, 9.889], [5.927, 1.172, 9.887], [0.057, 11.485, 9.93], [2.019, 1.394, 10.084], [3.958, 5.72, 10.172], [1.969, 7.038, 10.11], [6.031, 7.062, 10.209], [7.971, 4.054, 11.493], [3.727, 10.235, 11.904], [5.892, 9.121, 12.0], [6.047, 2.33, 12.106], [0.089, 10.336, 12.018], [1.955, 8.403, 12.326], [3.952, 4.625, 12.478], [1.974, 2.67, 12.596], [6.418, 5.81, 12.741], [2.845, 6.215, 14.659], [5.611, 8.073, 14.748], [0.352, 9.996, 14.684], [2.946, 0.604, 14.775], [0.209, 4.308, 14.884], [5.449, 2.466, 15.029], [6.958, 6.261, 16.858], [1.545, 2.473, 16.866], [4.237, 10.08, 16.776], [1.619, 8.165, 16.889], [4.168, 4.478, 16.893], [6.945, 0.478, 16.805], [2.893, 6.32, 19.012], [5.579, 2.484, 18.88], [0.264, 10.037, 18.967], [5.593, 8.17, 18.986], [0.26, 4.396, 19.048], [2.898, 0.521, 18.948], [6.944, 6.298, 21.097], [1.615, 2.458, 21.014], [4.218, 10.078, 21.036], [1.539, 8.157, 21.448], [4.344, 4.332, 20.989], [6.867, 0.628, 20.94]]}}], "notes_on_the_results": {"notes": ["in cell 1 the two interfaces together are rich in the semiconductor's anions, as the search could choose among a face's endings and add atoms; a real contact with fewer to draw on could have another barrier", "the search could add or remove atoms at the chemical potentials given, as if from a reservoir, and the interface energy includes what that gained; had the two crystals been their only source, with pure elements left over or the alloy's proportions shifted, the same cells would give 1.11 J/m², or less if those elements reacted in turn"]}, "run_times": ["structure search with the learned potential PET-MAD, 3 runs (136 to 192 atoms): 470 to 579 s each on 16 vCPUs (AMD EPYC).", "r²SCAN relaxation in our DFT code, 2 runs (136 to 143 atoms): 122 to 224 s each on 16 vCPUs (AMD EPYC).", "r²SCAN single point in our DFT code (143 atoms): 418 s on 16 vCPUs (AMD EPYC).", "r²SCAN single point in our DFT code (136 atoms): 155 s on 16 vCPUs (Intel Xeon)."]}